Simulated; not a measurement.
{"formula": "Ta2Mn3Os", "space_group": "R-3m", "property": "orbital make-up of the electronic states", "method": {"name": "r²SCAN, with Löwdin's projections of the states", "program": "our DFT code", "known_error": "In our tests on 61 crystals, our DFT code and VASP agreed within 0.05 eV on a centre and 1 point on a share nine times in ten, but another choice of orbitals often changes a share by 10 to 60% of itself, and typically moves a centre by 0.1 eV, or by 0.3 for an early metal's d and 0.7 for a metal's p."}, "notes": ["Our DFT code projects the states on free atoms' orbitals, made orthogonal by Löwdin's method, and our own script averages over energy, so counts and shares are approximate.", "A shell's centre is the mean energy of the middle 80% of its filled states, over all its element's atoms, and its marks are the means around their 10% and 90% points. Its count includes its share of the bonds, so a formally empty shell has one too.", "Energies are from the Fermi level, and states are counted down to −12 eV, or −17 for Ta 5d. A shell may have gaps between its marks, so its centre is a mean and needn't be a level. Weight in a distant band can pull a mark far out, and the centre too.", "Densities of states are of both spins, and are converged to about 5%, except beside narrow peaks and in dips. Those at the Fermi level are averaged over about 0.1 eV, so beside a steep edge they take in its tail.", "The rest of the states lies in shells that aren't named, such as most elements' outer s, or in no orbital, as between the atoms. Most metals' empty p shells aren't projected on, so their neighbours' counts and shares take in part of that weight.", "These states are calculated without spin–orbit coupling, which would split Os 5d and Ta 5d.", "The remaining notes are on the crystal's structure and ground state.", "r²SCAN can give a metal moments that are too large, or that the real one lacks, and can choose the wrong order."], "caution": "The crystal's structure or ground state is in some doubt; see the notes after the results.", "structure": {"cell": {"a": 4.977, "c": 12.084}, "sites": [["Ta", "6c", 0, 0, 0.3757], ["Mn", "9d", 0.5, 0, 0.5], ["Os", "3a", 0, 0, 0]], "relaxed_in": "r²SCAN", "starting_structure": "a calculated one from the Alexandria database"}, "values": {"filled_shells": {"Ta 5d": {"electrons_per_atom": 4.1, "centre_eV": -2.44, "lower_mark_eV": -5.0, "upper_mark_eV": -0.5}, "Mn 3d": {"electrons_per_atom": 5.8, "centre_eV": -2.37, "lower_mark_eV": -4.6, "upper_mark_eV": -0.7}, "Os 5d": {"electrons_per_atom": 7.0, "centre_eV": -3.64, "lower_mark_eV": -5.3, "upper_mark_eV": -1.5}}, "states_at_the_fermi_level_per_eV_per_atom": 0.83, "mean_states_per_eV_per_atom_in_ranges_from_the_fermi_level": {"−1.5 to 0 eV": 1.0, "−0.3 to 0 eV": 0.84, "0 to 0.3 eV": 0.76, "0 to 1.5 eV": 0.95}, "shares_at_the_fermi_level_percent": {"Mn 3d": 42, "Ta 5d": 33, "Os 5d": 11, "the rest": 14}, "states_at_the_fermi_level_per_eV_per_atom_of_its_element": {"Ta 5d": 0.83, "Mn 3d": 0.69, "Os 5d": 0.54}}, "ground_state": {"method": "r²SCAN", "program": "our DFT code", "energy_above_hull_meV_per_atom": 29, "magnetic_order": "antiferromagnetic"}, "notes_on_the_results": {"notes": ["Within 1.5 eV of the Fermi level the density of states, per eV and atom and averaged over about 0.1 eV, is highest (1.67) at −1.15 eV. Within 1.5 eV of the Fermi level it is lowest (0.60) at −0.45 eV.", "The remaining notes are on the crystal's structure and ground state.", "The crystal's relaxation began in space group C2/m with 6 atoms in the primitive cell, and ended within 0.03 Å of the higher symmetry of space group R-3m.", "The crystal lies 29 meV per atom above another structure of this formula, one built by analogy with a form of Ta₂Mn₃Ru, in space group P6_3/mmc."]}, "run_times": {"this_property": ["Our DFT code, r²SCAN single point with density of states (12 atoms, 9×9×9 k-mesh, 16×16×16 k-mesh for the density of states, spin-polarised): 83 s on 16 vCPUs (Intel Xeon)."]}}